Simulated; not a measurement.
{"formula": "Ca3Cr2O7", "space_group": "Cmc2_1", "property": "refractive index and optical absorption", "method": {"name": "r²SCAN+U by independent particles, moved to HSE06's gap, without excitons, local fields, phonons or spin–orbit coupling", "program": "dft", "known_error": "We have no test on magnets, and in our tests on 54 other crystals with direct gaps over 1.2 eV, it missed the refractive index measured below the gap by 3% on average."}, "notes": ["The onsets share the error of HSE06's gap. In our tests on 44 magnetic insulators of 3d metals, HSE06 missed the measured gap, mostly an edge of absorption, by 0.7 eV on average, and was usually too wide.", "Coordinates of k are in the reciprocal axes of the conventional cell.", "The remaining notes are on the crystal's structure and ground state.", "r²SCAN+U can choose the wrong magnetic order, or give one to a crystal that really has none."], "caution": "Some of these results are doubtful; see the notes after them.", "values": {"refractive_index_at_long_wavelengths": 2.31, "electronic_permittivity": 5.35, "refractive_index_at_589_nm": 2.54, "refractive_index_at_589_nm_by_polarisation": {"along a": 2.66, "along b": 2.43, "along c": 2.53}, "birefringence_at_long_wavelengths": 0.149, "birefringence_at_589_nm": 0.227, "abbe_number": null, "onset_of_direct_absorption_at_1_per_μm_eV": 2.46, "onset_above_band_gap_eV": 0.05, "onset_of_direct_absorption_at_10_per_μm_eV": 2.72, "direct_absorption_at_589_nm_per_μm": 0, "efficiency_of_an_ideal_solar_cell_0.5_μm_thick_by_direct_absorption_percent": 11.9}, "structure": {"cell": {"a": 19.051, "b": 5.35, "c": 5.308}, "sites": [["Ca", "4a", 0, 0.2449, 0], ["Ca", "8b", 0.1848, 0.2392, 0.0516], ["Cr", "8b", 0.0986, 0.2518, 0.5296], ["O", "4a", 0, 0.309, 0.5359], ["O", "8b", 0.0858, 0.036, 0.2531], ["O", "8b", 0.1084, 0.4639, 0.805], ["O", "8b", 0.1964, 0.201, 0.5179]], "relaxed_in": "r²SCAN+U (U = 1 eV on Cr)", "starting_structure": "a calculated one from the Materials Project"}, "ground_state": {"method": "r²SCAN+U", "program": "dft", "energy_above_hull_meV_per_atom": 35, "magnetic_order": "antiferromagnetic"}, "notes_on_the_results": {"notes": ["Every transition is moved up by 1.62 eV, which makes the least direct gap 2.46 eV, as in HSE06. The band gap in HSE06 is 2.41 eV, and without phonons nothing is absorbed between the two.", "The transition across r²SCAN+U's least direct gap, at the zone-boundary point k = (0.5, 0.5, 0.5), is forbidden or nearly so: its Kane energy 2|p|²/m is under 0.01 eV. The first transition at that point whose mean Kane energy is 1 eV or more lies 2.84 eV higher.", "Some polarisation reaches 1 per μm at 2.46 eV, and at 2.57 eV all of them do, a spread of 0.12 eV. By axis, it is first reached at 2.47 eV along a, 2.57 eV along b and 2.46 eV along c.", "Up to 9 eV, the mean ε₂, smoothed by 0.1 eV, has 5 peaks, of which the lowest in energy and the most prominent are 6.7 at 2.8 eV, 4.6 at 3.9 eV, 6.2 at 5.4 eV and 4.1 at 8.1 eV.", "The mean index rises by 0.4030 from 656 to 486 nm, for an Abbe number of 3.8, which doesn't count, since the crystal absorbs at or near those wavelengths.", "Sunlight (AM1.5G) offers 7.4 mA/cm² above the band gap of 2.41 eV, of which a film 500 nm thick on a mirror, with no reflection at its front, absorbs 6.1. With only the radiative loss of a perfect absorber with that gap, a film's efficiency would be 11.9%. That is as uncertain as the absorption near the edge.", "The shift exceeds the gap that it corrects, so the strength of the absorption near the edge is uncertain. Where that absorption is strong, the index is uncertain too, even at long wavelengths. In a magnet one shift for all transitions is crude, and those within an ion's own shell, which colour many such crystals, are missing.", "The remaining notes are on the crystal's structure and ground state.", "In our tests on oxides of tetravalent or pentavalent Cr, so narrow a gap in r²SCAN with a U was typically a quarter of HSE06's. So it may be several times too narrow, though the only one that we could set against measurement was too wide."]}, "run_times": {"this_property": ["HSE06 single point with band energies (24 atoms, 32 k-points, bands at 3 k-points, spin-polarised): 87 s on 16 vCPUs (AMD EPYC).", "r²SCAN+U single point with independent-particle optics (24 atoms, 144 k-points, 72-point k-mesh for the optics, 213 bands, k·p interpolation between the k-points, spin-polarised): 2.1 min on 16 vCPUs (AMD EPYC).", "r²SCAN+U single point with independent-particle optics (24 atoms, 144 k-points, 1 k-point for the optics, 80 empty bands, spin-polarised): 2.0 min on 16 vCPUs (AMD EPYC).", "Together these used 88 vCPU-minutes."]}}